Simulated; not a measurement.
{"formula": "Bi2Ta6O19", "space_group": "P6_3/mcm", "property": "phonon spectrum", "method": {"name": "harmonic phonons by finite displacements in r²SCAN", "program": "Our DFT code for the forces and phonopy 4.13 for the interpolation, with our own scripts for the force constants and sums", "known_error": "In our tests of r²SCAN, 11 of 136 crystals with a measured structure had an imaginary mode, and in 7 crystals whose lowest mode was at 20i to 73i cm⁻¹, VASP's lay within 9 cm⁻¹ of it."}, "notes": ["The force constants are from frozen waves at 4 distinct wavevectors, on a superlattice that is at least 12 Å across.", "The electrons are smeared by 0.15 eV, which weakens any anomaly that comes from the Fermi surface.", "The zone's boundary is listed only where a wave doubles the cell.", "In a metal an imaginary mode can depend on the functional: in our test on a compound without moments, one of about 70i cm⁻¹ in r²SCAN was a real 75 in PBEsol.", "The k-points can move a metal's low modes far: in our tests a denser mesh raised one by half in one metal, and made a large imaginary one real in another.", "The dispersion's lines are in the reciprocal axes of the conventional cell, and run from Γ up to the wave that doubles the primitive cell. A point with * is interpolated, which is least sure for the lowest branches, and can make a real mode imaginary. Only the lowest and the highest modes are listed, and … stands for the rest.", "A negative frequency is an imaginary one.", "The vibrations are calculated without spin–orbit coupling, which can shift them with such heavy atoms."], "caution": "Some of these results are doubtful; see the notes after them.", "values": {"has_imaginary_modes": true, "most_imaginary_frequency_cm-1": -426, "most_imaginary_at": "Γ", "highest_frequency_cm-1": 926, "optical_frequencies_at_gamma_cm-1": [-426, -425, 39, 39, 42, 42, 51, 51, 69, 69, 76, 76, 76, 81, 81, 95, 95, 111, 122, 122, 132, 132, 137, 137, 141, 142, 142, 144, 144, 145, 145, 156, 157, 157, 159, 163, 163, 163, 165, 169, 171, 171, 171, 177, 180, 188, 188, 200, 204, 205, 206, 206, 207, 207, 210, 213, 213, 234, 234, 245, 252, 259, 262, 262, 264, 264, 268, 268, 271, 271, 273, 273, 277, 277, 277, 279, 285, 298, 301, 301, 302, 310, 310, 310, 310, 317, 317, 329, 335, 335, 336, 336, 338, 355, 355, 358, 358, 362, 378, 378, 407, 419, 420, 420, 420, 427, 427, 427, 427, 429, 444, 461, 461, 466, 466, 466, 466, 469, 469, 477, 478, 480, 482, 482, 484, 484, 498, 498, 528, 528, 531, 618, 618, 623, 623, 633, 650, 650, 650, 650, 656, 668, 668, 670, 670, 697, 697, 698, 698, 877, 877, 878, 878, 905, 915, 915, 915, 915, 920], "frequencies_at_zone_boundary_cm-1": {"A": [-425, -425, 23, 23, 23, 23, 49, 49, 49, 49, 49, 49, 72, 72, 72, 72, 79, 79, 106, 106, 106, 106, 132, 132, 135, 135, 135, 135, 144, 144, 144, 144, 151, 151, 151, 151, 161, 161, 167, 167, 167, 167, 168, 168, 168, 168, 175, 175, 194, 194, 194, 194, 201, 201, 209, 209, 213, 213, 213, 213, 234, 234, 248, 248, 264, 264, 264, 264, 266, 266, 266, 266, 279, 279, 279, 279, 280, 280, 295, 295, 303, 303, 303, 303, 305, 305, 307, 307, 315, 315, 315, 315, 337, 337, 342, 342, 342, 342, 371, 371, 371, 371, 387, 387, 419, 419, 423, 423, 423, 423, 438, 438, 445, 445, 445, 445, 468, 468, 468, 468, 469, 469, 469, 469, 477, 477, 484, 484, 504, 504, 518, 518, 518, 518, 618, 618, 623, 623, 646, 646, 650, 650, 650, 650, 669, 669, 669, 669, 697, 697, 697, 697, 878, 878, 878, 878, 913, 913, 915, 915, 915, 915], "M": [26, 27, 38, 45, 54, 61, 67, 67, 71, 73, 77, 79, 79, 79, 87, 92, 105, 107, 109, 111, 116, 121, 121, 121, 122, 124, 130, 131, 139, 144, 145, 147, 154, 156, 157, 157, 158, 168, 173, 176, 180, 182, 183, 184, 184, 185, 192, 196, 199, 204, 205, 209, 209, 212, 213, 217, 221, 221, 224, 225, 226, 228, 234, 240, 240, 242, 245, 249, 255, 257, 258, 258, 258, 261, 262, 274, 276, 277, 281, 282, 290, 292, 294, 296, 297, 298, 299, 302, 304, 310, 313, 314, 325, 344, 345, 350, 353, 353, 356, 366, 378, 381, 383, 396, 398, 404, 408, 416, 418, 418, 425, 426, 437, 452, 454, 455, 462, 465, 477, 497, 497, 498, 501, 501, 502, 507, 509, 510, 511, 527, 538, 539, 596, 596, 603, 603, 633, 634, 650, 651, 658, 660, 667, 667, 695, 695, 714, 714, 722, 723, 749, 749, 845, 845, 861, 862, 872, 873, 901, 901, 923, 924], "L": [26, 26, 41, 41, 59, 59, 65, 65, 71, 71, 78, 78, 79, 79, 96, 96, 102, 102, 106, 106, 120, 120, 122, 122, 127, 127, 132, 132, 138, 138, 148, 148, 154, 154, 156, 156, 159, 159, 177, 177, 181, 181, 184, 184, 187, 187, 194, 194, 202, 202, 206, 206, 209, 209, 218, 218, 220, 220, 226, 226, 230, 230, 234, 234, 243, 243, 244, 244, 250, 250, 259, 259, 265, 265, 274, 274, 275, 275, 283, 283, 285, 285, 295, 295, 298, 298, 301, 301, 307, 307, 312, 312, 336, 336, 350, 350, 352, 352, 356, 356, 381, 381, 394, 394, 396, 396, 413, 413, 421, 421, 423, 423, 447, 447, 455, 455, 469, 469, 478, 478, 484, 484, 502, 502, 508, 508, 521, 521, 522, 522, 534, 534, 596, 596, 603, 603, 633, 633, 651, 651, 659, 659, 667, 667, 695, 695, 714, 714, 723, 723, 749, 749, 845, 845, 861, 861, 872, 872, 901, 901, 924, 924]}, "dispersion_cm-1": {"(ζ, 0, 0)": {"ζ = 0": [-426, -425, 0, 0, 0, 39, 39, 42, 42, 51, 51, 69, 69, 76, 76, 76, 81, 81, 95, 95, 111, 122, 122, 132, 132, 137, 137, "…", 878, 878, 905, 915, 915, 915, 915, 920], "ζ = 1/4*": [-309, -307, 39, 44, 49, 49, 57, 59, 62, 63, 74, 78, 79, 79, 81, "…", 882, 911, 911, 924, 926], "ζ = 1/2": [26, 27, 38, 45, 54, 61, 67, 67, 71, 73, 77, 79, 79, 79, 87, "…", 872, 873, 901, 901, 923, 924]}, "(ζ, ζ, 0)": {"ζ = 0": [-426, -425, 0, 0, 0, 39, 39, 42, 42, 51, 51, 69, 69, 76, 76, 76, 81, 81, 95, 95, 111, 122, 122, 132, 132, 137, 137, "…", 878, 878, 905, 915, 915, 915, 915, 920], "ζ = 1/3*": [-29, -29, -26, -26, -25, -25, -17, -17, 60, 63, 67, 67, 74, 74, 84, 99, 99, 110, 111, 114, 118, 118, 118, "…", 855, 855, 861, 863, 910, 910, 910, 910], "ζ = 1/2": [26, 27, 38, 45, 54, 61, 67, 67, 71, 73, 77, 79, 79, 79, 87, "…", 872, 873, 901, 901, 923, 924]}, "(0, 0, ζ)": {"ζ = 0": [-426, -425, 0, 0, 0, 39, 39, 42, 42, 51, 51, 69, 69, 76, 76, 76, 81, 81, 95, 95, 111, 122, 122, 132, 132, 137, 137, "…", 878, 878, 905, 915, 915, 915, 915, 920], "ζ = 1/4*": [-426, -425, 12, 12, 25, 33, 33, 46, 46, 51, 51, 70, 70, 70, 75, 75, 77, 80, 98, 98, 116, 116, 119, "…", 878, 878, 907, 915, 915, 915, 915, 918], "ζ = 1/2": [-425, -425, 23, 23, 23, 23, 49, 49, 49, 49, 49, 49, 72, 72, 72, 72, 79, 79, 106, 106, 106, 106, 132, 132, 135, 135, 135, 135, 144, 144, 144, 144, 151, 151, 151, 151, 161, 161, 167, 167, 167, 167, 168, 168, 169, 169, "…", 669, 669, 669, 669, 697, 697, 697, 697, 877, 877, 877, 877, 913, 913, 915, 915, 915, 915]}}, "density_of_states": {"bin_width_cm-1": 50, "percent_of_modes": [3, 7, 9, 10, 11, 12, 7, 5, 6, 6, 5, 1, 4, 5, 3, 0, 0, 3, 3], "percent_imaginary": 1.3}, "mean_frequency_cm-1": null, "zero_point_energy_meV_per_atom": null, "vibrational_entropy_J_per_K_mol_atoms": null, "isochoric_heat_capacity_J_per_K_mol_atoms": null}, "structure": {"cell": {"a": 6.274, "c": 20.36}, "sites": [["Bi", "4d", "1/3", "2/3", 0], ["Ta", "12k", 0.3558, 0, 0.1574], ["O", "6g", 0.4011, 0, 0.25], ["O", "8h", "1/3", "2/3", 0.1497], ["O", "12k", 0.2422, 0, 0.6554], ["O", "12k", 0.4015, 0, 0.0581]], "relaxed_in": "r²SCAN", "starting_structure": "a calculated one from the Materials Project"}, "ground_state": {"method": "r²SCAN", "program": "our DFT code", "energy_above_hull_meV_per_atom": 37, "magnetic_order": "none"}, "notes_on_the_results": {"notes": ["The imaginary modes weren't calculated again with more k-points, although too few can make one where the bands are steep.", "There are imaginary modes at 2 of the 4 wavevectors that were calculated. The lowest calculated mode is 426i cm⁻¹ at Γ. It has 99% of its kinetic energy on O, and moves the atoms mostly perpendicular to c. O moves furthest. So the crystal, as calculated, would distort at 0 K.", "The sums over the modes don't count as values, since they need every mode to be real. With every imaginary mode, which is 1.3% of all, taken as a real one of the same size, the sums over the zone give a mean frequency of 350 cm⁻¹, a zero-point energy of 65.2 meV per atom, and at 298 K an entropy of 21.6 and a heat capacity of 19.2 J/(K·mol of atoms). The lowest gap in the spectrum runs from 749 to 845 cm⁻¹.", "It's calculated as a metal, without LO–TO splitting, so if the real crystal has a gap, the top of each band of modes may be too low.", "The remaining notes are on the crystal's structure and ground state.", "The ground state's bands, in r²SCAN, touch or overlap only slightly, and that functional can close a real gap."]}, "run_times": {"this_property": ["Our DFT code, r²SCAN single point, 73 runs: from 37 s (54 atoms, 72 k-points) to 8.8 min (108 atoms, 36 k-points) on 16 vCPUs, summing to 4.6 h.", "phonopy, phonon spectrum and thermal properties from given force constants (54 atoms): 5 s on 4 vCPUs (AMD EPYC).", "phonopy, phonon density of states from given force constants (54 atoms): 3 s on 4 vCPUs (AMD EPYC).", "phonopy, phonon dispersion from given force constants (54 atoms): 3 s on 4 vCPUs (AMD EPYC).", "Together these used 74 vCPU-hours."]}}